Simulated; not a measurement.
{"formula": "ZnRh2Te4", "space_group": "Fd-3m", "property": "infrared spectrum", "method": {"name": "r²SCAN+rVV10, from the harmonic vibrations at Γ and the Born charges, with the response to a field in r²SCAN", "program": "dft", "known_error": "In our tests of r²SCAN on 200 measured infrared and Raman lines of 41 crystals, half of the frequencies were within 1.6% and nine in ten within 7%, soft ones worst, but no intensity was compared with a measurement."}, "notes": ["By symmetry, the optical modes are A1g + Eg + 3T2g, seen in Raman spectra alone; 4T1u, seen in infrared spectra alone; and 2A2u + 2Eu + T1g + 2T2u, seen in neither.", "Only a few kinds of bond are examined in naming a mode's motion, so it may also stretch others.", "The lines are at their harmonic, transverse frequencies. Stability away from Γ wasn't calculated. Intensities are areas, averaged over directions and for a mole of the formula as it's written. A relative one has the largest as 100, and is null where symmetry forbids the line. Only the main shares of the kinetic energy are given.", "The remaining notes are on the crystal's structure and ground state.", "With spin–orbit coupling a gap in r²SCAN+rVV10 is usually too narrow, so it needn't be nearer the real one than the gap without."], "caution": "Some of these results are doubtful; see the notes after them.", "structure": {"origin_choice": 2, "cell": {"a": 11.166}, "sites": [["Zn", "8a", 0.125, 0.125, 0.125], ["Rh", "16d", 0.5, 0.5, 0.5], ["Te", "32e", 0.263, 0.263, 0.263]], "relaxed_in": "r²SCAN+rVV10", "starting_structure": "a calculated one from the Open Quantum Materials Database"}, "values": {"infrared_active_lines": 4, "strongest_line_cm-1": null}, "ground_state": {"method": "r²SCAN+rVV10", "program": "dft", "energy_above_hull_meV_per_atom": 52, "magnetic_order": "none"}, "notes_on_the_results": {"notes": ["In r²SCAN+rVV10 the gap is only 0.13 eV, under the 0.3 eV that we ask of an infrared spectrum. So the spectrum's numbers are only as calculated, and none but the number of lines counts as a value.", "The Born charges, as means over directions and each element's atoms, are 1.41 for Zn, −0.68 for Rh and −0.01 for Te. A line's dipole needn't follow from the mean Born charges, since their principal values run from −0.99 to −0.06 for Rh. A flat surface's strongest phonon polariton, at which the permittivity is −1, lies at 157 cm⁻¹.", "Spin–orbit coupling closes the gap in r²SCAN+rVV10, so these values, which leave it out, may be far off.", "The remaining notes are on the crystal's structure and ground state.", "In r²SCAN+rVV10, a gap as narrow as this crystal's is often half the real one, or less.", "Spin–orbit coupling takes the ground state's density of states at the Fermi level from 0.00 to 0.22 per eV per atom."]}, "run_times": {"this_property": ["r²SCAN+rVV10 finite-difference Γ-point phonons with their ground state (14 atoms, 5×5×5 k-mesh): 51 s on 16 vCPUs (AMD EPYC).", "r²SCAN DFPT permittivity and Born charges with their ground state (14 atoms, 5×5×5 k-mesh, further k-points of its own for the field's response): 38 s on 16 vCPUs (Intel Xeon).", "Together these used 24 vCPU-minutes."]}}